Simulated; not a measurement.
{"formula": "HfZrSeS5", "space_group": "Pm", "property": "electronic permittivity and Born charges", "method": {"name": "HSE06 perturbation theory, with the ions held, on the structure from r²SCAN+rVV10", "program": "dft", "known_error": "In our tests of HSE06 on 19 crystals without moments, the electronic permittivity was typically 2% from the measured one, and at worst 35% too low."}, "notes": ["The indices and the reflectance, at normal incidence, hold well below the gap and above the vibrations, and the polarisability is by Clausius and Mossotti's relation. A single permittivity is a mean over directions, and the single index and the reflectance follow from the mean electronic permittivity. The principal indices are listed lowest first, and the birefringence is their spread.", "Tensors have x along a and y in the plane of a and b, and a Born tensor is that of the atom at its site's listed position, with a row for each direction of the field. An element's sites are numbered in the structure's order.", "The structure's stability wasn't tested in HSE06.", "The values leave out spin–orbit coupling.", "The remaining notes are on the crystal's structure and ground state.", "The gap in r²SCAN+rVV10 is typically 20 to 30% too narrow, by our tests."], "caution": "Some of these results are doubtful; see the notes after them.", "structure": {"cell": {"a": 5.131, "b": 3.636, "c": 9.22, "beta": 97.88}, "sites": [["Hf", "1a", 0, 0, 0], ["Zr", "1b", 0.4267, 0.5, 0.6975], ["Se", "1a", 0.1695, 0, 0.504], ["S", "1a", 0.4755, 0, 0.9024], ["S", "1a", 0.6064, 0, 0.5358], ["S", "1b", 0.246, 0.5, 0.1679], ["S", "1b", 0.8415, 0.5, 0.171], ["S", "1b", 0.9516, 0.5, 0.7989]], "relaxed_in": "r²SCAN+rVV10", "starting_structure": "a calculated one, made by putting other elements into a structure from the Materials Project or the Crystallography Open Database and relaxing it with the learned potential PET-OMat"}, "values": {"electronic_permittivity": 6.89, "refractive_index": 2.62, "principal_refractive_indices": [2.285, 2.773, 2.784], "birefringence": 0.499, "reflectance_below_the_gap": 0.201, "electronic_polarisability_Å3_per_formula_unit": 26.9, "electronic_permittivity_tensor": [[7.74, 0, 0.15], [0, 7.69, 0], [0.15, 0, 5.23]], "born_charges_e": [{"site": "Hf", "mean": 3.68, "tensor": [[3.02, 0, 0.1], [0, 5.63, 0], [0.02, 0, 2.4]]}, {"site": "Zr", "mean": 3.43, "tensor": [[2.76, 0, 0.01], [0, 5.43, 0], [-0.02, 0, 2.09]]}, {"site": "Se", "mean": -0.35, "tensor": [[0.83, 0, -0.03], [0, -1.54, 0], [-0.53, 0, -0.34]]}, {"site": "S1", "mean": -1.96, "tensor": [[-2.33, 0, -0.03], [0, -2.38, 0], [0.01, 0, -1.17]]}, {"site": "S2", "mean": -1.11, "tensor": [[-1.32, 0, -0.01], [0, -1.53, 0], [0.52, 0, -0.49]]}, {"site": "S3", "mean": -0.92, "tensor": [[-0.45, 0, -0.09], [0, -1.66, 0], [-0.6, 0, -0.64]]}, {"site": "S4", "mean": -0.86, "tensor": [[-0.26, 0, 0.05], [0, -1.68, 0], [0.59, 0, -0.64]]}, {"site": "S5", "mean": -1.91, "tensor": [[-2.26, 0, 0], [0, -2.28, 0], [0.01, 0, -1.2]]}]}, "ground_state": {"method": "r²SCAN+rVV10", "program": "dft", "energy_above_hull_meV_per_atom": 10, "magnetic_order": "none"}, "notes_on_the_results": {"notes": ["Light that passes straight through the layers has indices of 2.773 and 2.782, which differ by 0.009.", "Where the gap without exact exchange is narrow or closed, as it is here, HSE06's electronic permittivity can be far off.", "The remaining notes are on the crystal's structure and ground state.", "The crystal's relaxation moved far from the starting structure."]}, "run_times": {"this_property": ["HSE06 single point (8 atoms, 48 k-points): 18 s on 16 vCPUs (AMD EPYC).", "HSE06 DFPT permittivity and Born charges with their ground state (8 atoms, 48 k-points, further k-points of its own for the field's response): 4.6 min on 16 vCPUs (AMD EPYC).", "Together these used 78 vCPU-minutes."]}}